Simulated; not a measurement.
{"formula": "Sr3RuO6", "space_group": "R-3", "property": "band gap", "method": {"name": "HSE06, without phonons or spin–orbit coupling", "program": "The DFT code, with its own PAW data", "known_error": "In our one test on a magnet of a 4d or 5d metal HSE06's gap was about 2 eV wider than the measured one, and in 44 magnetic insulators of 3d metals it missed by 0.7 eV on average."}, "notes": ["The remaining notes are on the crystal's structure and ground state.", "Without a U, r²SCAN can turn an insulating oxide or halide with moments into a metal.", "r²SCAN can give a metal moments that are too large, or that the real one lacks, and can choose the wrong order."], "caution": "Some of these results are doubtful; see the notes after them.", "structure": {"cell": {"a": 9.814, "c": 11.336}, "sites": [["Sr", "18f", 0.0414, 0.2696, 0.2021], ["Ru", "3a", 0, 0, 0], ["Ru", "3b", 0, 0, 0.5], ["O", "18f", 0.0256, 0.1755, 0.4061], ["O", "18f", 0.0266, 0.1728, 0.9018]], "relaxed_in": "r²SCAN", "starting_structure": "a calculated one from the Alexandria database"}, "values": {"band_gap_eV": 0.94, "gap_type": null, "least_direct_gap_eV": null}, "ground_state": {"method": "r²SCAN", "program": "dft", "energy_above_hull_meV_per_atom": 49, "band_gap_eV": 0.0, "magnetic_order": "ferromagnetic"}, "notes_on_the_results": {"notes": ["By itself the majority spin has a gap of 0.94 eV, and the minority spin one of 1.88.", "The band edges were sought over the whole zone, but the least direct gap wasn't.", "HSE06's state is the lowest that the DFT code found in a search among other orbitals, spin states and valences, in the ground state's cell and magnetic order.", "It lies 21 meV per atom below the state that HSE06 reaches without a search, which has no gap.", "Its electrons have less symmetry than the structure, which wasn't relaxed in that state.", "A distortion would probably widen the gap.", "The search can miss a lower state, and doesn't try orders of the charges or orbitals that need a larger cell.", "The gap is from a k-mesh of 54 points, and changes by under 1% on one of 128.", "HSE06 can hold up moments and open a false gap in a compound of a 4d or 5d metal that is really a metal, as many ruthenates and molybdates are.", "The structure was relaxed as a metal's, since r²SCAN leaves it no gap.", "The remaining notes are on the crystal's structure and ground state.", "The crystal lies 49 meV per atom above another structure of this formula, one built by analogy with a form of Sr₃WO₆, in space group P1.", "The Ru ions lie on a symmetry axis and, by a rough count from the net moment, may have their d level partly filled. Uniform strains that split it led to no clearly lower state, but no run started from a Jahn–Teller distortion that alternates from ion to ion. So r²SCAN could have missed a gap that needs such a distortion, or an order of the orbitals or charges.", "The ground state leaves out spin–orbit coupling, which is strong on Ru, and can change or remove the moments, and with them the order and any gap."]}, "run_times": {"this_property": ["HSE06 single point (20 atoms, 54 k-points, spin-polarised): 76 s on 16 vCPUs (Intel Xeon).", "HSE06 search for a lower state of the electrons (20 atoms, 54 k-points, spin-polarised): 61 min on 16 vCPUs (Intel Xeon).", "HSE06 single point with a search for the band edges (20 atoms, 54 k-points, spin-polarised): 2.3 min on 16 vCPUs (Intel Xeon).", "HSE06 single point with a search for the band edges, on a denser k-mesh (20 atoms, 128 k-points, spin-polarised): 4.2 min on 16 vCPUs (Intel Xeon).", "Together these used 18 vCPU-hours."]}}